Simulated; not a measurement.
{"formula": "La2Ta3O8S2", "space_group": "Pnnm", "property": "point defect", "of": {"defect": "La vacancy", "site": ["La", "4g", 0.2055, 0.3353, 0]}, "method": {"name": "r²SCAN supercell at one k-point, searched from several starting structures in PBEsol, corrected for its size, and set against HSE06's band edges", "program": "VASP 6.6.1, with our DFT code for the band edges and the permittivity, and pydefect 0.10.1 for the correction"}, "notes": ["The remaining notes are on the crystal's structure and ground state.", "The gap in r²SCAN is typically 20 to 30% too narrow, by our tests."], "caution": "Some of these results are doubtful; see the notes after them.", "values": {"host_band_gap_eV": 1.8, "stable_charges": null, "transition_levels": [{"charges": "0/-1", "above_valence_band_eV": null, "below_conduction_band_eV": null}], "formation_energy_with_fermi_level_at_valence_band_top_eV": {"0": null, "-1": 1.15}, "formation_energy_with_fermi_level_in_mid_gap_eV": 0.24, "growth_for_these_energies": {"favours_the_defect": "most", "chemical_potentials_from_elements_at_0_K_eV": {"La": -5.75}, "in_equilibrium_with": ["solid La₂S₃ from the Materials Project", "solid TaS₂ from the Materials Project", "solid LaTa₇O₁₉ from the Materials Project"]}, "opposite_growth": {"chemical_potentials_from_elements_at_0_K_eV": {"La": -3.45}, "in_equilibrium_with": ["solid LaTaO₄ from the Materials Project", "solid La₈Ta₇S₂₂ (structure by analogy)", "solid Ta₃S₂ from the Materials Project"], "adds_to_formation_energy_eV": 2.3}}, "structure": {"cell": {"a": 9.893, "b": 11.83, "c": 7.657}, "sites": [["La", "4g", 0.2055, 0.3353, 0], ["La", "4g", 0.2713, 0.8449, 0], ["Ta", "4e", 0, 0, 0.287], ["Ta", "8h", 0.1365, 0.5809, 0.2502], ["O", "4g", 0.1332, 0.554, 0], ["O", "4g", 0.3493, 0.0498, 0], ["O", "8h", 0.0558, 0.3976, 0.2559], ["O", "8h", 0.1969, 0.9756, 0.2656], ["O", "8h", 0.2129, 0.7226, 0.25], ["S", "4g", 0.0195, 0.1327, 0], ["S", "4g", 0.4822, 0.6536, 0]], "relaxed_in": "r²SCAN", "starting_structure": "a calculated one from the Materials Project"}, "ground_state": {"method": "r²SCAN", "program": "our DFT code", "energy_above_hull_meV_per_atom": 0, "magnetic_order": "none"}, "notes_on_the_results": {"notes": ["Charges from +3 to −1 were calculated, in a supercell of 120 atoms whose images lie 12.5 Å apart. There, at one mean-value k-point, away from Γ, VASP relaxed 15 defect structures with PBEsol, and then, with r²SCAN, the best at each charge that the defect held. A relaxation stops, often at its first step in the second functional, once it is predicted to gain under 4 meV more in the first or 8 meV in the second, and that gain is counted. One that runs out of steps may have up to 50 meV left. The size correction (after Kumagai and Oba) uses a static permittivity of 17 to 29 by axis. Of two sites it is on the one that is lowest at a charge of +1, by 0.00 eV in PBEsol. Its other charges were started only there, and on another site its levels may differ.", "Aligned by the mean electrostatic potential, HSE06's valence-band top lies 0.32 eV below r²SCAN's, and its conduction-band bottom 0.32 eV above r²SCAN's, whose gap is 1.16 eV with the supercell's settings. These values leave out spin–orbit coupling, which narrows the ground state's gap by 0.02 eV. Unless it is said below, a deep level stays put while those edges move, so its depth changes by that edge's shift.", "The level (0/−1) isn't settled: at a charge of 0, not every starting structure settled in the search for a distortion that traps its hole.", "At a charge of +1, its 7 nearest O (at first 2.47 to 2.68 Å away) move about 0.15 Å outwards. At a charge of −1, its 7 nearest O (at first 2.47 to 2.68 Å away) move about 0.15 Å outwards.", "Not every starting structure settled in the search for a distortion that traps a hole at a charge of −1, so a lower state at a charge of 0 may have been missed.", "These further numbers aren't settled. A state at a charge of 0 isn't counted, since a carrier might trap itself more deeply. If it is counted, then by r²SCAN's own states, at +1, 0 and −1, (+1/0) lies 0.66 eV above the valence-band top, and (0/−1) lies 0.79 eV above the valence-band top. At a charge of 0 the search for a trapped hole found one that is bound by 0.64 eV, but its level reached the gap's other edge, where this method can't follow it. The distortion that traps the hole costs 0.24 eV, so that its light would peak at 0.92 eV.", "At a charge of +1, but for the move of the valence-band top to HSE06's, holes are bound hardly more deeply than in the perfect crystal, if at all, and may lie on the host. So that charge isn't counted. A separate search, for the crystal's doping limits, found this defect lower, with a formation energy at the valence-band top of 2.70 eV at a charge of −3, though perhaps on another site. So a stable charge or a level may be missing or wrong here. Whether a charge more positive than 0 is stable isn't known, since that turns on an energy that this method can't give.", "These numbers aren't settled, and are only for information. The charges that came out stable are +1 and −1. With the Fermi level at the valence-band top, the formation energy came out at −0.30 eV at a charge of +1 and 1.03 eV or less at 0. A bound isn't a run's energy, but that of the next charge with a weakly bound carrier added. Counted from the valence-band top, the runs put the level (+1/−1) at 0.72 eV.", "O₂ is taken as no richer than at 1000 K and 1 bar, and all else is at 0 K. With the Fermi level less than 0.66 eV below the conduction-band bottom its energy is below zero, so it would form until it had pushed the Fermi level back."], "on_the_method": {"known_error": "This sort of defect wasn't checked systematically, but donors' levels deeper than 0.1 eV were 0.4 eV from measured ones on average, and anion vacancies' 0.6 eV; formation energies were 0.5 eV off for Schottky and Frenkel pairs, nearly all in halides, and a like calculation of neutral oxygen vacancies was 0.8 eV off."}}, "run_times": {"this_property": ["Our DFT code, r²SCAN single point (60 atoms, 12 k-points): 35 s on 4 vCPUs (AMD EPYC).", "Our DFT code, HSE06 single point with band energies (60 atoms, 12 k-points, bands at 2 k-points): 12 min on 32 vCPUs (AMD EPYC).", "Our DFT code, r²SCAN single point with band energies (60 atoms, 24 k-points, bands at 4 k-points): 19 s on 16 vCPUs (AMD EPYC).", "Our DFT code, r²SCAN DFPT Γ-point phonons, permittivity and Born charges with their ground state (60 atoms, 24 k-points, further k-points of its own for the field's response): 13 min on 16 vCPUs (Intel Xeon).", "pydefect, finite-size charge corrections, 28 runs: 2 to 4 s each on 4 vCPUs, summing to 75 s.", "Its runs, timed or not, include those on the perfect crystal, and any on an element, but not those behind its hull of competing phases."]}}